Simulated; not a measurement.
{"material": "amorphous SiO₂/largely crystalline HfO₂ with an oxide layer of 50% Ca and 50% V", "family": "dipole layers between amorphous silica and largely crystalline hafnia", "design": {"dopant": "V", "codopant": "Ca", "share": 50}, "added_cations_1e14_per_cm2": {"Ca": 3.63, "V": 3.63}, "method": "Learned potentials made this structure. NEP89 quenched the two films, and PET-MAD relaxed them, and then, with every mass set to 25 u, melted the middle of the stack at 5000 K, held it at 3200 K for 4.5 ps, cooled it to 1400 K in 9 ps and then to 100 K, and relaxed it. r²SCAN at 500 eV (PAW, Γ point, dipole correction) then relaxed it for up to 12 steps, towards 0.12 eV/Å. Atoms tagged 0 stayed where the potentials put them, and those tagged 2 moved as one body. The undoped stacks' and crystalline oxides' values were calculated beforehand in the DFT code, with the same PAW files. A threshold shift is the vacuum step of a blank, which is the same stack with a layer of HfO₂, less this stack's.", "check_against_measurements": "This method missed its check: for six elements, differences between mean shifts were 0.32 V off, where 0.25 was allowed and predicting no change gives 0.44. That supports a large change's direction, and not its size. The other quantities are unchecked. No measured shift was compared for Ca. No measured shift was compared for V.", "limits": "There is no silicon channel, gate metal or fixed charge, and the layer was put at the interface by hand. The potentials have no explicit long-range electrostatics. PET-MAD's energies favour large dipoles more than r²SCAN's do, so it probably exaggerates differences between layers. The slab's free faces can set its gap. The melt's height is fixed by an assumed volume for each oxide, which the added thickness mostly repeats.", "note": "This is one small glass. Its step scatters from glass to glass by 0.6 to 1.2 V, depending on the layer, so only the mean of many is a prediction. A state's shares are as the DFT code divides it among the atoms, and another division would give other shares.", "zero_of_the_shifts": "The blank only adds HfO₂ to HfO₂, which should shift nothing, yet its vacuum step lies 0.26 ± 0.05 V from that of the stack with no layer, for an unknown cause. So the zero of these shifts is unsure by about that much, and those from the blank were mostly more negative than the measured ones.", "threshold_shift_of_all_cells_V": {"mean": -0.454, "standard_error": 0.074, "cells": 126, "mean_from_the_stack_with_no_layer": -0.197}, "r2SCAN": {"vacuum_step_hafnia_less_silica_eV": -1.3, "slab_gap_eV": 1.988, "highest_filled_state_shares": {"O": 0.94, "Si": 0.04, "Hf": 0.0, "Ca": 0.02, "V": 0.0}, "lowest_empty_state_shares": {"O": 0.26, "Si": 0.01, "Hf": 0.02, "Ca": 0.01, "V": 0.71}, "threshold_shift_V": 0.024, "largest_force_left_eV_per_angstrom": 0.098, "dopants": {"Ca": {"effective_coordination_number": 5.43, "oxygen_bond_angstrom": 2.401, "share_of_its_oxygens_on_Si": 0.71, "share_of_its_oxygens_on_Hf": 0.38}, "V": {"effective_coordination_number": 3.89, "oxygen_bond_angstrom": 1.724, "share_of_its_oxygens_on_Si": 0.19, "share_of_its_oxygens_on_Hf": 0.69}}, "Si_O_Si_bridges": 40, "oxygens_on_one_Si": 17, "O_O_bonds": 0}, "structure_from_the_learned_potentials": {"cell_angstrom": [10.5, 10.5, 29.0], "elements": "O O O O O O Si O Si Si Si O O O O O Si Si Si O O O O O O Si Si Si O O O Si O O O O Si O O O O Si O O O O Si Si O O Si Si O O Si O O O O O Si Si Si Si O O O Si O O O Si O O Hf O O Hf Hf Hf O O O Hf O O O O Hf O O O Hf O O Hf O O O O Hf O Hf O O Hf O O O O O O Hf Hf Hf O Hf Hf O O O Hf Hf O Hf O O O Hf O Hf O O O O O O O O Hf Hf O O Hf O O O Ca V V Ca V O O O Ca O O O V O O O Ca O O", "tags": "0100011001001011101011011001110111101000011011110111000011000001101010102222111211211221221221212221112212222111221111111222111212112121212222111111111111111111111111", "positions_angstrom": [[2.609, 7.785, 8.213], [5.364, 5.668, 11.189], [5.663, 5.964, 8.43], [4.306, 8.141, 6.264], [8.296, 1.01, 6.101], [4.146, 9.934, 12.269], [2.16, 4.238, 11.66], [8.242, 5.737, 7.425], [5.286, 4.387, 8.364], [8.715, 6.712, 13.176], [10.488, 8.053, 6.378], [6.395, 3.799, 7.354], [1.636, 3.059, 12.656], [2.153, 3.563, 5.644], [5.653, 3.609, 9.71], [6.15, 0.155, 10.479], [6.983, 5.743, 15.067], [8.825, 5.439, 5.938], [1.271, 8.174, 9.102], [3.838, 4.085, 7.702], [1.178, 7.534, 10.638], [4.059, 7.292, 17.041], [0.274, 1.742, 5.934], [6.262, 3.09, 12.048], [1.105, 7.871, 13.494], [6.728, 1.001, 6.431], [0.624, 3.317, 6.179], [1.136, 8.009, 15.186], [7.509, 6.888, 9.798], [3.694, 3.725, 11.446], [6.477, 1.127, 8.059], [5.295, 0.515, 9.07], [8.916, 2.291, 16.818], [6.566, 10.288, 13.074], [10.033, 6.324, 12.33], [6.797, 8.0, 7.449], [0.401, 3.338, 9.323], [1.538, 8.068, 5.861], [9.853, 0.628, 8.129], [2.889, 5.972, 6.189], [6.051, 10.086, 6.008], [1.027, 6.898, 12.152], [1.066, 1.827, 9.675], [4.785, 4.361, 5.285], [10.47, 9.174, 15.425], [1.377, 4.296, 10.246], [3.801, 8.862, 16.624], [0.116, 0.48, 9.566], [9.567, 6.902, 5.64], [9.384, 3.332, 9.741], [5.68, 9.775, 11.794], [6.571, 6.754, 11.136], [9.976, 4.324, 5.609], [4.895, 9.647, 8.329], [7.15, 6.618, 8.242], [6.222, 2.207, 5.448], [2.117, 5.718, 12.315], [1.224, 9.77, 9.446], [7.487, 4.775, 5.175], [0.604, 3.731, 7.733], [3.409, 4.463, 6.168], [5.507, 8.925, 7.011], [6.265, 3.812, 5.734], [5.281, 4.039, 11.242], [4.061, 1.367, 9.473], [0.049, 7.833, 8.03], [8.509, 8.303, 13.486], [2.859, 7.511, 6.629], [7.53, 6.159, 12.261], [9.984, 9.557, 6.03], [9.669, 0.355, 10.858], [9.77, 0.587, 6.522], [8.928, 3.694, 21.81], [1.935, 8.945, 21.817], [7.178, 10.358, 22.296], [3.678, 1.299, 23.825], [1.679, 7.297, 18.908], [3.837, 1.106, 17.697], [1.722, 3.581, 19.681], [5.43, 2.446, 23.398], [8.041, 0.04, 15.283], [3.999, 7.767, 19.797], [3.684, 8.99, 23.776], [7.574, 6.158, 18.507], [5.01, 9.717, 17.679], [1.931, 6.223, 22.008], [7.181, 6.549, 23.82], [4.994, 1.853, 19.145], [7.18, 5.108, 22.294], [1.931, 3.695, 21.813], [8.528, 5.844, 14.559], [5.433, 3.692, 21.812], [3.679, 10.358, 22.299], [7.201, 10.197, 20.183], [8.93, 8.943, 21.814], [3.506, 6.225, 18.659], [0.182, 6.549, 23.822], [5.429, 0.971, 22.01], [7.18, 1.3, 23.82], [6.911, 7.908, 19.154], [4.856, 4.141, 16.207], [7.904, 8.243, 16.301], [8.929, 2.446, 23.396], [3.681, 3.741, 23.77], [9.15, 4.762, 18.006], [1.932, 7.694, 23.4], [1.93, 0.973, 22.009], [0.18, 1.301, 23.823], [3.682, 6.547, 23.821], [3.962, 1.638, 13.596], [7.491, 2.813, 19.129], [2.377, 2.109, 18.483], [0.18, 10.36, 22.298], [3.68, 5.108, 22.294], [8.815, 9.058, 19.673], [10.314, 2.574, 19.285], [5.548, 3.589, 19.726], [0.366, 6.023, 18.09], [3.62, 4.653, 20.183], [3.667, 10.284, 20.177], [2.854, 0.946, 15.653], [5.431, 7.695, 23.396], [1.93, 2.446, 23.398], [0.179, 8.991, 23.774], [5.432, 9.243, 19.635], [0.417, 5.076, 20.063], [9.323, 7.244, 18.81], [8.93, 0.97, 22.008], [2.101, 9.111, 19.63], [5.428, 8.943, 21.811], [1.993, 2.6, 14.594], [4.966, 4.778, 18.134], [5.431, 6.22, 22.006], [6.171, 7.051, 14.553], [7.178, 8.992, 23.77], [8.514, 2.747, 14.026], [7.18, 3.742, 23.772], [6.961, 5.152, 20.073], [0.177, 3.742, 23.769], [0.18, 5.11, 22.295], [8.931, 7.695, 23.399], [8.931, 6.222, 22.008], [2.032, 4.847, 18.051], [6.726, 8.932, 14.616], [2.602, 8.661, 15.388], [0.736, 6.827, 16.207], [5.087, 2.266, 16.448], [7.766, 2.118, 10.395], [9.645, 2.566, 15.206], [8.964, 9.538, 16.303], [6.332, 2.105, 14.021], [3.405, 0.092, 14.095], [6.142, 4.391, 14.682], [4.777, 9.527, 15.231], [9.09, 10.057, 17.904], [2.881, 1.259, 11.24], [2.663, 9.66, 17.7], [0.214, 9.78, 20.083], [5.994, 8.211, 11.519], [8.973, 3.032, 18.406], [1.932, 0.098, 13.306], [0.375, 3.745, 15.275], [3.145, 4.004, 15.312], [10.04, 10.137, 13.101], [6.863, 5.644, 16.69], [0.18, 1.315, 14.703]]}, "structure_after_r2SCAN": {"cell_angstrom": [10.5, 10.5, 29.0], "elements": "O O O O O O Si O Si Si Si O O O O O Si Si Si O O O O O O Si Si Si O O O Si O O O O Si O O O O Si O O O O Si Si O O Si Si O O Si O O O O O Si Si Si Si O O O Si O O O Si O O Hf O O Hf Hf Hf O O O Hf O O O O Hf O O O Hf O O Hf O O O O Hf O Hf O O Hf O O O O O O Hf Hf Hf O Hf Hf O O O Hf Hf O Hf O O O Hf O Hf O O O O O O O O Hf Hf O O Hf O O O Ca V V Ca V O O O Ca O O O V O O O Ca O O", "tags": "0100011001001011101011011001110111101000011011110111000011000001101010102222111211211221221221212221112212222111221111111222111212112121212222111111111111111111111111", "positions_angstrom": [[2.609, 7.785, 8.213], [5.493, 5.712, 11.24], [5.663, 5.964, 8.43], [4.306, 8.141, 6.264], [8.296, 1.01, 6.101], [4.263, 10.004, 12.234], [2.252, 4.322, 11.564], [8.242, 5.737, 7.425], [5.286, 4.387, 8.364], [8.922, 6.852, 13.082], [10.488, 8.053, 6.378], [6.395, 3.799, 7.354], [1.722, 3.136, 12.539], [2.153, 3.563, 5.644], [5.727, 3.644, 9.703], [6.171, 0.213, 10.41], [7.215, 5.939, 14.947], [8.825, 5.439, 5.938], [1.284, 8.222, 9.058], [3.838, 4.085, 7.702], [1.282, 7.586, 10.56], [4.38, 7.562, 16.788], [0.274, 1.742, 5.934], [6.343, 3.123, 12.022], [1.355, 8.027, 13.322], [6.728, 1.001, 6.431], [0.624, 3.317, 6.179], [1.428, 8.23, 14.97], [7.559, 6.906, 9.772], [3.776, 3.802, 11.343], [6.477, 1.127, 8.059], [5.287, 0.535, 9.029], [9.05, 2.626, 16.62], [6.75, 10.416, 12.924], [10.227, 6.403, 12.275], [6.797, 8.0, 7.449], [0.421, 3.385, 9.322], [1.538, 8.068, 5.861], [9.853, 0.628, 8.129], [2.889, 5.972, 6.189], [6.051, 10.086, 6.008], [1.204, 6.986, 12.064], [1.088, 1.875, 9.65], [4.785, 4.361, 5.285], [10.733, 9.362, 15.235], [1.432, 4.367, 10.178], [4.119, 9.132, 16.397], [0.145, 0.528, 9.538], [9.567, 6.902, 5.64], [9.413, 3.4, 9.759], [5.789, 9.842, 11.735], [6.679, 6.809, 11.14], [9.976, 4.324, 5.609], [4.895, 9.647, 8.329], [7.15, 6.618, 8.242], [6.222, 2.207, 5.448], [2.282, 5.798, 12.219], [1.242, 9.817, 9.396], [7.487, 4.775, 5.175], [0.604, 3.731, 7.733], [3.409, 4.463, 6.168], [5.507, 8.925, 7.011], [6.265, 3.812, 5.734], [5.373, 4.089, 11.23], [4.064, 1.42, 9.376], [0.049, 7.833, 8.03], [8.72, 8.448, 13.344], [2.859, 7.511, 6.629], [7.709, 6.268, 12.223], [9.984, 9.557, 6.03], [9.697, 0.431, 10.826], [9.77, 0.587, 6.522], [9.298, 4.06, 21.532], [2.305, 9.311, 21.539], [7.548, 10.725, 22.017], [4.048, 1.665, 23.546], [2.029, 7.608, 18.656], [4.175, 1.366, 17.508], [2.072, 3.901, 19.422], [5.8, 2.812, 23.12], [8.322, 0.248, 15.019], [4.348, 8.107, 19.544], [4.054, 9.356, 23.497], [7.95, 6.543, 18.252], [5.361, 9.983, 17.438], [2.301, 6.589, 21.729], [7.551, 6.916, 23.541], [5.403, 2.168, 18.865], [7.55, 5.475, 22.016], [2.301, 4.061, 21.535], [8.769, 6.029, 14.489], [5.803, 4.058, 21.533], [4.05, 10.724, 22.021], [7.573, 10.567, 19.91], [9.3, 9.309, 21.535], [3.838, 6.542, 18.433], [0.552, 6.915, 23.544], [5.799, 1.338, 21.732], [7.55, 1.666, 23.542], [7.291, 8.262, 18.967], [5.012, 4.366, 15.964], [8.174, 8.504, 16.183], [9.299, 2.812, 23.117], [4.052, 4.107, 23.491], [9.473, 5.087, 17.794], [2.302, 8.06, 23.121], [2.301, 1.339, 21.731], [0.55, 1.667, 23.544], [4.052, 6.914, 23.542], [4.07, 1.785, 13.389], [7.86, 3.147, 19.013], [2.745, 2.44, 18.235], [0.55, 10.726, 22.02], [4.051, 5.475, 22.016], [9.183, 9.419, 19.422], [10.69, 2.903, 18.987], [5.897, 3.922, 19.453], [0.706, 6.326, 17.871], [3.972, 5.001, 19.938], [4.021, 10.645, 19.87], [3.065, 1.148, 15.496], [5.801, 8.061, 23.117], [2.3, 2.812, 23.119], [0.55, 9.357, 23.495], [5.809, 9.585, 19.388], [0.767, 5.405, 19.813], [9.709, 7.624, 18.535], [9.3, 1.336, 21.729], [2.46, 9.414, 19.385], [5.799, 9.309, 21.533], [2.17, 2.759, 14.468], [5.186, 4.998, 17.857], [5.801, 6.587, 21.727], [6.399, 7.246, 14.439], [7.548, 9.358, 23.492], [8.713, 2.899, 13.794], [7.55, 4.109, 23.494], [7.282, 5.524, 19.773], [0.547, 4.108, 23.491], [0.55, 5.476, 22.017], [9.301, 8.061, 23.12], [9.301, 6.588, 21.73], [2.368, 5.151, 17.808], [6.97, 9.107, 14.485], [2.875, 8.932, 15.163], [1.073, 7.044, 15.981], [5.327, 2.492, 16.156], [7.808, 2.146, 10.363], [9.82, 2.809, 15.015], [9.251, 9.8, 16.098], [6.528, 2.208, 13.998], [3.528, 0.247, 13.926], [6.378, 4.601, 14.529], [5.042, 9.777, 15.035], [9.407, 10.434, 17.641], [2.932, 1.375, 11.16], [3.006, 9.929, 17.461], [0.583, 10.133, 19.81], [6.103, 8.275, 11.495], [9.288, 3.364, 18.197], [2.027, 0.264, 13.184], [0.564, 3.97, 15.066], [3.32, 4.207, 15.064], [10.121, 10.379, 13.011], [7.128, 5.9, 16.56], [0.351, 1.502, 14.661]]}, "run_times": ["melt and quench of 2 cells with the learned potential PET-MAD, 64 runs (166 atoms): 2,355 to 5,177 s each on 4 vCPUs (AMD EPYC, Intel Xeon).", "r²SCAN relaxation, 128 runs (166 atoms): 123 to 894 s each on 16 vCPUs (AMD EPYC, Intel Xeon).", "HSE06 single point, 4 runs (166 atoms): 862 to 1,132 s each on 16 vCPUs (Intel Xeon)."]}